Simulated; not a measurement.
{"formula": "Ni14PtAu", "space_group": "Amm2", "property": "magnetic ground state among collinear orders", "method": {"name": "r²SCAN", "program": "dft", "known_error": "On metals of V to Ni other than oxides and halides in our tests, it told rightly whether a magnet has a net moment or is an antiferromagnet in 82 of 96, made strong magnets' net moments 14% too large on average, and gave moments to 13 of 22 that have no magnetic order. Its competing phases and elements may have used any of our builds. Put on one zero, their energies agreed within 0.13 meV per atom in nine of ten, but about one magnetic run in fifty ended in another state."}, "notes": ["The moments are spins alone, and a site's is that within a sphere whose radius is about 0.4 of its atom's shortest bond.", "A label such as Ni1 counts that element's sites, in the structure's order.", "The values with spin–orbit coupling rest on a further run, with no atom moved and the spins started along c. All the others leave it out.", "Moments that are too large can reverse the polarisation's sign, as they do in iron.", "In our tests r²SCAN made most magnetic metals' net moments too large, a few by over half. A weak moment can be several times too large, and even a large one may not be real."], "caution": "Some of these results are doubtful; see the notes after them.", "values": {"magnetic_order": "ferromagnetic", "kind_of_order_is_decided_in_this_method": true, "net_moment_μB_per_formula_unit": 10.69, "magnetisation_T": 0.68, "site_moments_μB": {"Ni1": 0.8, "Ni2": 0.78, "Ni3": 0.9, "Ni4": 0.88, "Ni5": 0.78, "Ni6": 0.69, "Ni7": 0.83, "Pt": 0.27, "Au": 0.09}, "spin_polarisation_at_fermi_level_percent": -65, "with_spin_orbit": {"sizes_of_spin_moments_μB": {"Ni": {"from": 0.74, "to": 0.91}, "Pt": 0.29}, "net_spin_moment_μB_per_formula_unit": 10.96}, "without_it_on_the_same_k_points": {"sizes_of_spin_moments_μB": {"Ni": {"from": 0.75, "to": 0.91}, "Pt": 0.3}, "net_spin_moment_μB_per_formula_unit": 11.04}, "list_of_orders": [{"order": "parallel spins", "energy_meV_per_magnetic_atom": 0}, {"order": "spins opposed in half of the Ni4–Ni6 pairs at 2.56 Å", "energy_meV_per_magnetic_atom": 25}, {"order": "no moments", "energy_meV_per_magnetic_atom": 135}]}, "structure": {"cell": {"a": 8.228, "b": 5.132, "c": 8.696}, "sites": [["Ni", "2a", 0, 0, 0], ["Ni", "2a", 0, 0, 0.5005], ["Ni", "4c", 0.24, 0, 0.1653], ["Ni", "4c", 0.2435, 0, 0.6663], ["Ni", "4d", 0, 0.2488, 0.7493], ["Ni", "4e", 0.5, 0.2497, 0.587], ["Ni", "8f", 0.2375, 0.2483, 0.9208], ["Pt", "2b", 0.5, 0, 0.8379], ["Au", "2b", 0.5, 0, 0.3373]], "relaxed_in": "r²SCAN", "starting_structure": "a calculated one from the Alexandria database"}, "ground_state": {"method": "r²SCAN", "program": "dft", "energy_above_hull_meV_per_atom": 79}, "notes_on_the_results": {"notes": ["By their coarse meshes of k-points, the list's energies can be several meV off.", "The polarisation is averaged over about 0.1 eV, and is negative since it favours the minority spin.", "This is the lowest state found from 14 collinear starts. The list's distances and energies, per Ni, are from rougher runs with fewer k-points, on the structure relaxed from parallel spins. With the two compared states relaxed and with the full k-points, the best other state lies 25 meV per Ni higher."]}}